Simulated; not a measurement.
{"formula": "YAlO3", "space_group": "P6_3/mmc", "property": "relaxed structure and ground state", "method": {"name": "vdW-DF3-opt2", "program": "VASP 6.6.1", "in_general": "The crystal is relaxed with density functional theory in VASP, a plane-wave PAW code, using vdW-DF3-opt2, a nonlocal van der Waals functional, with spin. DFT starts from a learned potential's guess (PET-MAD or PET-OMat) where that lies near the starting structure, and from the starting structure too where the guess goes far. A few collinear magnetic orders are tried wherever a moment survives, and the relaxation keeps the starting symmetry unless such an order lowers it. All this is at 0 K, for perfectly ordered crystals, without zero-point energy, spin–orbit coupling or a Hubbard U. VASP gives the energies, forces and stresses, and our own optimiser moves the atoms and the cell, with the stress corrected for the finite cutoff.", "caveats": ["This hexagonal YAlO₃ follows an early report. A later study finds that compound to hold carbonate."]}, "structure": {"cell": {"a": 3.455, "c": 11.422}, "sites": [["Y", "2a", 0, 0, 0], ["Al", "2c", "1/3", "2/3", 0.25], ["O", "2b", 0, 0, 0.25], ["O", "4f", "1/3", "2/3", 0.0912]], "relaxed_in": "vdW-DF3-opt2", "starting_structure": "a calculated one from the Materials Project", "before_relaxation": {"space_group": "P6_3/mmc", "cell": {"a": 3.489, "c": 11.484}, "sites": [["Y", "2a", 0, 0, 0], ["Al", "2c", "1/3", "2/3", 0.25], ["O", "2b", 0, 0, 0.25], ["O", "4f", "1/3", "2/3", 0.0917]]}}, "values": {"volume_Å3_per_atom": 11.81, "density_g_per_cm3": 4.61, "formation_energy_eV_per_atom": -3.479, "band_gap_eV": 3.65, "least_direct_gap_eV": 3.98, "magnetic_order": "none"}, "notes_on_the_results": {"notes": ["Relaxed YAlO₃: space group P6_3/mmc, 10 atoms in the primitive cell, 11.81 Å³ per atom, 4.61 g/cm³", "Neighbours: Y has 8 O (6 at 2.25 and 2 at 2.86 Å). Al has 5 O (2 at 1.81 and 3 at 1.99 Å) [AlO₅ trigonal bipyramid]. O1 has 3 Al at 1.99 Å and 2 Y at 2.86 Å. O2 has 1 Al at 1.81 Å and 3 Y at 2.25 Å. The shortest Y–Y distance is 3.46 Å, Al–Al 3.46 Å and Y–Al 3.48 Å.", "Formation energy: −3.479 eV per atom, from hcp Y (space group P6_3/mmc), fcc Al (space group Fm-3m) and O₂ molecules.", "Magnetism: no moments survive from a start with parallel spins.", "Band gap (vdW-DF3-opt2): 3.65 eV, indirect, from K to Γ. The least direct gap is 3.98 eV, at Γ."]}, "run_times": {"this_calculation": ["The learned potential PET-MAD, first guess at the structure, which DFT may not use (10 atoms): 9 s on 4 vCPUs (Intel Xeon).", "VASP, vdW-DF3-opt2 single point, 2 runs (10 atoms): 27 s (54 k-points, spin-polarised, light settings) and 55 s (243 k-points) on 16 vCPUs.", "The learned potential PET-OMat, finite-difference Hessian to precondition DFT's relaxation (10 atoms): 8 s on 4 vCPUs (Intel Xeon).", "VASP, vdW-DF3-opt2 relaxation (10 atoms, 54 k-points, 3 steps): 34 s on 16 vCPUs (AMD EPYC).", "VASP, vdW-DF3-opt2 single point with band energies (10 atoms, 98 k-points, bands at 64 k-points): 44 s on 16 vCPUs (AMD EPYC).", "Together these used 44 vCPU-minutes."]}}